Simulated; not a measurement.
{"formula": "LaCoPdSi2", "space_group": "I-4m2", "property": "relaxed structure and formation energy", "method": {"name": "r²SCAN", "program": "dft", "known_error": "On magnetic metals in our tests, it missed measured formation enthalpies by 0.08 eV per atom and volumes by 2% on average. Its competing phases and elements may have used any of our builds. Put on one zero, their energies agreed within 0.13 meV per atom in nine of ten, but about one magnetic run in fifty ended in another state."}, "notes": ["A learned potential took the relaxation's first steps, and DFT finished it. No distortion of lower symmetry was looked for, except any that an order of spins or orbitals brings, so the crystal may be unstable against one.", "The hull is built from a list of measured and predicted phases of these elements, in the same method. Most of those were relaxed by a learned potential and then loosely by DFT, which in a few left the potential's cell as it was.", "In our tests the cohesive energies of 22 transition metals missed by 0.4 eV per atom on average, and a compound carries its elements' errors in proportion.", "The states at the Fermi level are averaged over about 0.1 eV.", "Our list of phases has no other structure of this formula, so none was compared.", "r²SCAN puts the magnetic metals Cr, Fe and Co too low in energy beside many of their compounds, so one that has been made can seem unstable, most of all where that element is among its competing phases. In our tests, the formation energies of CoSb, Co₂P, Zr₂Co, HfCo₂, FeGe, FeSi and Cr₃Si lay about 0.1 to 0.2 eV per atom above measured ones, but those of Pt's alloys with Cr or Fe (CrPt₃, FePt, FePt₃ and Fe₃Pt) lay about as far below.", "r²SCAN can give a metal moments that are too large, or that the real one lacks, and can choose the wrong order."], "caution": "Some of these results are doubtful; see the notes after them.", "structure": {"cell": {"a": 4.182, "c": 9.97}, "sites": [["La", "2a", 0, 0, 0], ["Co", "2c", 0, 0.5, 0.25], ["Pd", "2d", 0, 0.5, 0.75], ["Si", "4e", 0, 0, 0.3726]], "relaxed_in": "r²SCAN", "before_relaxation": {"source": "a calculated one from the Open Quantum Materials Database", "space_group": "I-4m2", "cell": {"a": 4.152, "c": 9.991}, "sites": [["La", "2a", 0, 0, 0], ["Co", "2c", 0, 0.5, 0.25], ["Pd", "2d", 0, 0.5, 0.75], ["Si", "4e", 0, 0, 0.3735]]}}, "values": {"formation_energy_eV_per_atom": -0.791, "energy_above_hull_meV_per_atom": 15, "cohesive_energy_eV_per_atom": 5.21, "band_gap_eV": 0.0, "states_at_fermi_level_per_eV_per_atom": 0.4, "unenhanced_sommerfeld_coefficient_mJ_per_K2_per_mol_of_atoms": 0.95, "density_g_per_cm3": 6.87, "volume_Å3_per_atom": 17.43, "magnetic_order": "antiferromagnetic", "kind_of_order_is_decided_in_this_method": false, "net_moment_μB_per_formula_unit": 0.0, "dimensions_of_bonding": 3, "is_polar": false, "nearest_neighbours_Å": {"Co–Si": 2.42, "Pd–Si": 2.42, "La–Si": 3.22}, "neighbours": {"La": "8 Si at 3.22 Å, 4 Co at 3.25 Å and 4 Pd at 3.25 Å [2 more Si at 3.71 Å]", "Co": "4 Si at 2.42 Å, 4 Pd at 2.96 Å and 4 La at 3.25 Å", "Pd": "4 Si at 2.42 Å, 4 Co at 2.96 Å and 4 La at 3.25 Å", "Si": "2 Co at 2.42 Å, 2 Pd at 2.42 Å, 1 Si at 2.54 Å and 4 La at 3.22 Å [1 more La at 3.71 Å]"}, "lowest_mixture_of_other_formulas": [{"formula": "LaCo2Si2", "space_group": "I4/mmm", "share_of_atoms": 0.5, "formation_energy_eV_per_atom": -0.653, "structure_is_from": "the Materials Project"}, {"formula": "LaPd2Si2", "space_group": "I4/mmm", "share_of_atoms": 0.5, "formation_energy_eV_per_atom": -0.958, "structure_is_from": "the Materials Project"}], "energy_above_that_mixture_meV_per_atom": 15}, "notes_on_the_results": {"notes": ["The formation energy is relative to double hcp La, ferromagnetic fcc Co (lower in r²SCAN than its usual form), fcc Pd (ferromagnetic in r²SCAN, unlike the real metal; the moments lower that metal by about 10 meV per Pd atom) and diamond Si.", "The magnetic order is undecided, since the lowest states are too close to rank with confidence."]}, "run_times": {"relaxation_and_ground_state": ["The learned potential PET-OMat, first guess at the structure, which DFT may not use (5 atoms): 10 s on 4 vCPUs (AMD EPYC).", "r²SCAN single point, 7 runs: from 7 s (5 atoms, 512 k-points, light settings) to 33 s (10 atoms, 256 k-points, spin-polarised, light settings) on 4 vCPUs (AMD EPYC), summing to 2.4 min.", "r²SCAN single point, 3 runs (spin-polarised): from 14 s (10 atoms, 256 k-points, light settings) to 17 s (10 atoms, 576 k-points) on 16 vCPUs (AMD EPYC), summing to 45 s.", "r²SCAN relaxation (5 atoms, 512 k-points, spin-polarised, 6 steps): 36 s on 4 vCPUs (AMD EPYC).", "r²SCAN relaxation, 4 runs (spin-polarised): from 12 s (5 atoms, 972 k-points, 4 steps) to 20 s (10 atoms, 576 k-points, 3 steps) on 16 vCPUs (AMD EPYC), summing to 62 s.", "r²SCAN single point with band energies (10 atoms, 576 k-points, bands at 207 k-points, spin-polarised): 34 s on 16 vCPUs (AMD EPYC).", "Together these used 50 vCPU-minutes."]}}